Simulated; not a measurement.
{"formula": "Sc2ZrZn5", "space_group": "I4/mmm", "property": "electric field gradients and quadrupole couplings", "method": {"name": "r²SCAN", "program": "dft", "known_error": "In our tests on 74 crystals, none a known magnet or with a U, 83 quadrupole couplings lay typically 10% from the measured ones, but small ones can be far off, and in four salts with nearly degenerate d orbitals Fe's Mössbauer splittings were mostly 1.6 to 3 times too large."}, "notes": ["The gradients are for atoms at rest. Vzz is the tensor's principal value of largest size. A coupling is the size of eQVzz/h, for the isotope's tabulated quadrupole moment Q (Stone, IAEA, INDC(NDS)-0833, 2021). A site's number counts its element's sites in the structure's order.", "The gradients are those of the magnetic state, whose order, uneven filling of the orbitals or slight distortion can give a site a gradient or an asymmetry that the structure's symmetry forbids. Where it makes a site's atoms differ, the largest is given. An NQR line leaves out the hyperfine field of that order, which would split it."], "caution": "Some of these results are doubtful; see the notes after them.", "structure": {"cell": {"a": 4.518, "c": 13.403}, "sites": [["Sc", "4e", 0, 0, 0.2602], ["Zr", "2a", 0, 0, 0], ["Zn", "2b", 0, 0, 0.5], ["Zn", "8g", 0, 0.5, 0.1188]], "relaxed_in": "r²SCAN", "starting_structure": "a calculated one from the Alexandria database"}, "values": {"sites": {"Sc": {"Vzz_1e21_V_per_m2": -0.03}, "Zr": {"Vzz_1e21_V_per_m2": -3.81, "asymmetry": 0.0, "isotope": "91Zr", "quadrupole_coupling_size_MHz": 16.2, "highest_NQR_line_MHz": 4.86}, "Zn1": {"Vzz_1e21_V_per_m2": 1.23, "asymmetry": 0.0, "isotope": "67Zn", "quadrupole_coupling_size_MHz": 3.62, "highest_NQR_line_MHz": 1.09}, "Zn2": {"Vzz_1e21_V_per_m2": 2.95, "asymmetry": 0.61, "isotope": "67Zn", "quadrupole_coupling_size_MHz": 8.71, "highest_NQR_line_MHz": 2.46}}}, "ground_state": {"method": "r²SCAN", "program": "dft", "energy_above_hull_meV_per_atom": 76, "magnetic_order": "ferromagnetic"}, "notes_on_the_results": {"notes": ["At Zr, Zn1 and Zn2, a coarser mesh of k-points may change the gradient by up to a quarter, or by 0.04 × 10²¹ V/m² where it is small.", "At Sc the asymmetry comes out as 0.00, with Vzz along c, and 45Sc's coupling and highest NQR line as 0.159 and 0.034 MHz. Only Vzz is given as a value, and it shows only that the gradient is near zero, since in a metal so small a one may be mostly the k-mesh's noise.", "The remaining notes are on the crystal's structure and ground state.", "DFT often gives a metal weak moments that the real one lacks, so this one's may not be real."]}, "run_times": {"this_property": ["r²SCAN single point with electric field gradients, 2 runs (8 atoms, spin-polarised): 19 s (1,600 k-points) and 50 s (3,087 k-points) on 16 vCPUs (AMD EPYC)."]}}